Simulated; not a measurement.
{"formula": "CaAl", "space_group": "Cmcm", "property": "Bader charges", "method": {"name": "r²SCAN, with Bader's analysis of the density", "program": "our DFT code", "known_error": "In our tests on over 100 crystals, our DFT code's and VASP's mean charges of an element differed by 0.01 e in the median, and by about 0.3 e at most, in perchlorates, where our DFT code's match a calculation with all the electrons."}, "notes": ["A Bader charge is not an oxidation state: in a salt it's usually smaller, and in an alloy it also counts how the atoms share the space.", "Our own script averages the atoms' charges, and gives any maximum of the density on a bond between two like atoms of a non-metal or metalloid to those atoms.", "Electrons between the atoms, as in an electride, count as an atom's unless the density has a maximum there."], "structure": {"cell": {"a": 4.072, "b": 11.924, "c": 4.527}, "sites": [["Ca", "4c", 0, 0.1503, 0.25], ["Al", "4c", 0, 0.4367, 0.25]], "relaxed_in": "r²SCAN", "starting_structure": "a calculated one, made by putting other elements into a structure from the Materials Project or the Crystallography Open Database and relaxing it with the learned potential PET-OMat"}, "values": {"mean_charges_e": {"Ca": 1.31, "Al": -1.31}, "mean_basin_volumes_Å3": {"Ca": 16.5, "Al": 38.4}}, "ground_state": {"method": "r²SCAN", "program": "our DFT code", "energy_above_hull_meV_per_atom": 31, "magnetic_order": "none"}, "notes_on_the_results": {"notes": ["The remaining notes are on the crystal's structure and ground state.", "Another structure of this formula, one built by analogy with a form of EuAl, in space group Pmmn, lies 31 meV per atom below the crystal."]}, "run_times": {"this_property": ["Our DFT code, r²SCAN single point with Bader charges (4 atoms, 1,920 k-points): 27 s on 4 vCPUs (Intel Xeon)."]}}